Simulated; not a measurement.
{"formula": "CuV5O12", "space_group": "C2", "property": "band gap and magnetic moments under pressure", "method": {"name": "r²SCAN+U (U = 1 eV on V), from cells of slightly less and more volume with the shape and atoms relaxed, at 0 K", "program": "dft", "known_error": "In our tests of r²SCAN on nine mostly stiff crystals without moments, the gap's dE/d ln V was on average 1.0 eV from the measured one and its dE/dP 7 meV per GPa, though a soft crystal's error per GPa can be many times that, and those tests say nothing of a magnet's slopes."}, "notes": ["The remaining notes are on the crystal's structure and ground state.", "r²SCAN binds monovalent Cu in oxides too weakly against divalent Cu and the metal, by about 0.1 eV for each Cu atom in our test against measurement. So it makes Cu₂O unstable against CuO and Cu, though the real one is stable.", "In our tests on oxides, the gap in r²SCAN with a U missed measured ones by 0.5 eV on average, and was about as often too wide as too narrow.", "r²SCAN+U can choose the wrong magnetic order, or give one to a crystal that really has none."], "caution": "Some of these results are doubtful; see the notes after them.", "structure": {"cell": {"a": 9.858, "b": 8.831, "c": 5.806, "beta": 109.63}, "sites": [["Cu", "2a", 0, 0.9966, 0], ["V", "2b", 0, 0.8258, 0.5], ["V", "4c", 0.1978, 0.4965, 0.4838], ["V", "4c", 0.2063, 0.3143, 0.9979], ["O", "4c", 0.1119, 0.8308, 0.8728], ["O", "4c", 0.121, 0.9877, 0.4283], ["O", "4c", 0.1305, 0.4122, 0.1954], ["O", "4c", 0.1357, 0.6752, 0.4658], ["O", "4c", 0.1457, 0.3914, 0.6949], ["O", "4c", 0.1551, 0.1371, 0.987]], "relaxed_in": "r²SCAN+U (U = 1 eV on V)", "starting_structure": "a calculated one from the Materials Project"}, "values": {"gap_slope_with_pressure_meV_per_GPa": 6.0, "gap_slope_with_log_volume_eV": -0.43, "least_direct_gap_slope_with_log_volume_eV": -0.1, "log_moment_slope_with_log_volume": -0.41, "hydrostatic_bulk_modulus_GPa": 71.0}, "ground_state": {"method": "r²SCAN+U", "program": "dft", "energy_above_hull_meV_per_atom": 23, "band_gap_eV": 0.21, "magnetic_order": "ferromagnetic"}, "notes_on_the_results": {"notes": ["With 1% less and more volume (steps of 0.01 in ln V), and the shape and atoms relaxed, in the same magnetic order, the pressure changes by +0.73 and −0.69 GPa, which is a bulk modulus of 71.0 GPa. Each 1% of volume changes a by 0.25%, b by 0.39% and c by 0.31%, and the angles too.", "The r²SCAN+U gap changes by +5 meV when squeezed and by −4 meV when stretched, so dE/d ln V is −0.43 eV and dE/dP is 6.0 meV per GPa.", "The least direct gap changes by +2 meV when squeezed and by −1 meV when stretched, so its dE/d ln V is −0.10 eV and its dE/dP is 1.5 meV per GPa.", "The integral of the spin density's size, which is 0.15 μB per atom, changes by +0.39% when squeezed and by −0.42% when stretched, so d ln m/d ln V is −0.41. The net moment doesn't change.", "A slope of under 1 eV in the volume is within the method's error, so even its sign is unsure.", "The remaining notes are on the crystal's structure and ground state.", "The crystal's relaxation began in space group C2 with 36 atoms in the primitive cell, and ended within 0.03 Å of a smaller cell in that group."]}, "run_times": {"this_property": ["r²SCAN+U relaxation in a fixed cell, 9 runs (36 atoms, 90 k-points, spin-polarised): from 2.8 min (1 step) to 12 min (6 steps) on 16 vCPUs (AMD EPYC), summing to 75 min.", "r²SCAN+U single point, 2 runs (18 atoms, 175 k-points, spin-polarised): 53 to 65 s each on 16 vCPUs (AMD EPYC).", "r²SCAN+U single point with band energies, 2 runs (18 atoms, 175 k-points, bands at 297 k-points, spin-polarised): 95 to 97 s each on 16 vCPUs (AMD EPYC).", "Together these used 21 vCPU-hours."]}}